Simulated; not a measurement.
{"formula": "In5SnBi2", "space_group": "Pbam", "property": "electric field gradients and quadrupole couplings", "method": {"name": "r²SCAN+rVV10", "program": "dft", "known_error": "In our tests on 74 crystals, 83 quadrupole couplings of various elements lay typically 10% from the measured ones, and within 25% four times in five, though small ones can be far off."}, "notes": ["The gradients are for atoms at rest. Vzz is the tensor's principal value of largest size. A coupling is the size of eQVzz/h, for the isotope's tabulated quadrupole moment Q (Stone, IAEA, INDC(NDS)-0833, 2021, and for Bi arXiv:2503.19488). A site's number counts its element's sites in the structure's order. The gradients are calculated with harder PAW data than usual, which can change the gradients at elements other than Bi by about a tenth.", "Spin–orbit coupling is left out, which can move the gradients at and beside In, Sn and Bi. In our tests it moved some heavy elements' by next to nothing, and Bi's in Bi₂Se₃ by over half."], "caution": "Some of these results are doubtful; see the notes after them.", "values": {"sites": {"In1": {"Vzz_1e21_V_per_m2": 2.95, "asymmetry": 0.24, "isotope": "115In", "quadrupole_coupling_size_MHz": 55.1, "highest_NQR_line_MHz": 9.14}, "In2": {"Vzz_1e21_V_per_m2": 2.65, "asymmetry": 0.78, "isotope": "115In", "quadrupole_coupling_size_MHz": 49.5, "highest_NQR_line_MHz": 7.84}, "In3": {"Vzz_1e21_V_per_m2": 3.55, "asymmetry": 0.84, "isotope": "115In", "quadrupole_coupling_size_MHz": 66.3, "highest_NQR_line_MHz": 10.4}, "Sn": {"Vzz_1e21_V_per_m2": 4.88, "asymmetry": 0.07}, "Bi": {"Vzz_1e21_V_per_m2": -11.3, "asymmetry": 0.66, "Vzz_axis": "along c", "isotope": "209Bi", "quadrupole_coupling_size_MHz": 116, "highest_NQR_line_MHz": 18.6}}}, "structure": {"cell": {"a": 7.378, "b": 13.985, "c": 4.292}, "sites": [["In", "2a", 0, 0, 0], ["In", "4g", -0.0106, 0.2435, 0], ["In", "4h", 0.2599, 0.8761, 0.5], ["Sn", "2c", 0, 0.5, 0], ["Bi", "4h", 0.2433, 0.6271, 0.5]], "relaxed_in": "r²SCAN+rVV10", "starting_structure": "a calculated one from the Alexandria database"}, "ground_state": {"method": "r²SCAN+rVV10", "program": "dft", "energy_above_hull_meV_per_atom": 77, "magnetic_order": "none"}, "notes_on_the_results": {"notes": ["At Bi, a coarser mesh of k-points changes the gradient by 7%.", "By Löwdin's projections, Bi's p orbital along the axis of Vzz holds 1.03 electrons, and the two across it 0.99 each on average. These counts move charge from anions to cations, so they compare only between sites with like neighbours, and to about 0.03 electron. In our tests an imbalance of under 0.2 electron followed the gradient poorly.", "At In1, In2, In3 and Sn, a coarser mesh of k-points may change the gradient by up to a quarter, or by 0.04 × 10²¹ V/m² where it is small.", "Where the asymmetry is near 1, Vzz's sign and axis say little."]}, "run_times": {"this_property": ["r²SCAN+rVV10 single point with electric field gradients, 2 runs (16 atoms, 800 eV cutoff): 86 s (216 k-points) and 2.9 min (448 k-points) on 16 vCPUs (Intel Xeon).", "r²SCAN+rVV10 single point (16 atoms, 210 k-points): 20 s on 16 vCPUs (AMD EPYC).", "Together these used 74 vCPU-minutes."]}}